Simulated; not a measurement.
{"formula": "C6H8N2O4S", "space_group": "P2_1/m", "property": "band gap under pressure", "method": {"name": "r²SCAN+rVV10, from cells of slightly less and more volume with the shape and atoms relaxed, at 0 K", "program": "dft", "known_error": "In our tests of r²SCAN on nine mostly stiff crystals without moments, the gap's dE/d ln V was on average 1.0 eV from the measured one and its dE/dP 7 meV per GPa, though a soft crystal's error per GPa can be many times that."}, "notes": ["Its molecules, chains or layers are only weakly bound to one another, so the modulus, and any slope per GPa, is rough.", "The remaining notes are on the crystal's structure and ground state.", "In a crystal of molecules, the gap in r²SCAN+rVV10 was typically 35 to 45% narrower than by G₀W₀ in our tests."], "caution": "Some of these results are doubtful; see the notes after them.", "structure": {"cell": {"a": 6.328, "b": 6.234, "c": 10.496, "beta": 90.33}, "sites": [["C", "2e", 0.0088, 0.25, 0.0146], ["C", "2e", 0.4039, 0.25, 0.636], ["C", "2e", 0.4822, 0.25, 0.4996], ["C", "2e", 0.5682, 0.25, 0.7428], ["C", "2e", 0.7792, 0.25, 0.182], ["C", "2e", 0.9628, 0.25, 0.2473], ["H", "2e", 0.2305, 0.25, 0.8757], ["H", "2e", 0.622, 0.25, 0.2219], ["H", "2e", 0.6846, 0.25, 0.9838], ["H", "2e", 0.7541, 0.25, 0.5733], ["H", "2e", 0.9588, 0.25, 0.8237], ["H", "2e", 0.99, 0.25, 0.3484], ["H", "4f", 0.3013, 0.1099, 0.6473], ["O", "2e", 0.3603, 0.25, 0.4093], ["O", "2e", 0.5028, 0.25, 0.8556], ["O", "2e", 0.6885, 0.25, 0.483], ["O", "2e", 0.7615, 0.25, 0.7127], ["N", "2e", 0.0712, 0.25, 0.8954], ["N", "2e", 0.8057, 0.25, 0.0513], ["S", "2e", 0.1766, 0.25, 0.1449]], "relaxed_in": "r²SCAN+rVV10", "starting_structure": "a measured one from the Crystallography Open Database"}, "values": {"gap_slope_with_pressure_meV_per_GPa": -43.2, "gap_slope_with_log_volume_eV": 0.64, "least_direct_gap_slope_with_log_volume_eV": 0.19, "hydrostatic_bulk_modulus_GPa": 14.8}, "ground_state": {"method": "r²SCAN+rVV10", "program": "dft", "energy_above_hull_meV_per_atom": 169, "band_gap_eV": 3.77, "magnetic_order": "none"}, "notes_on_the_results": {"notes": ["With 2% less and more volume (steps of 0.02 in ln V), and the shape and atoms relaxed, the pressure changes by +0.32 and −0.27 GPa, which is a bulk modulus of 14.8 GPa. Each 1% of volume changes a by 0.33%, b by 0.60% and c by 0.07%, and the angles too.", "The r²SCAN+rVV10 gap changes by −13 meV when squeezed and by +13 meV when stretched, so dE/d ln V is 0.64 eV and dE/dP is −43.2 meV per GPa.", "The least direct gap changes by −3 meV when squeezed and by +4 meV when stretched, so its dE/d ln V is 0.19 eV and its dE/dP is −12.9 meV per GPa.", "Its elastic constants didn't settle whether the structure is mechanically stable, and these results are for it with its symmetry kept.", "A slope of under 1 eV in the volume is within the method's error, so even its sign is unsure.", "The remaining notes are on the crystal's structure and ground state.", "Its volume ends 8% smaller than in the measured structure from which it began. The calculation leaves out thermal and zero-point expansion.", "The crystal's relaxation began in space group P2_1 with 42 atoms in the primitive cell, and ended within 0.03 Å of the higher symmetry of space group P2_1/m."]}, "run_times": {"this_property": ["r²SCAN+rVV10 relaxation in a fixed cell, 7 runs (42 atoms, 90 k-points): from 26 s (1 step) to 89 s (8 steps) on 16 vCPUs (Intel Xeon), summing to 7.2 min.", "r²SCAN+rVV10 single point with band energies, 3 runs (42 atoms, 24 k-points, bands at 34 k-points): 19 to 46 s each on 16 vCPUs (Intel Xeon), summing to 86 s.", "Together these used 2.3 vCPU-hours."]}}